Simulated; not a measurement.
{"formula": "CuInSiTe4", "space_group": "I-4", "property": "surface energy and band edges", "of": {"face": "(0 0 1)", "terminations": ["half a plane of Te, with CuIn at 1.56 Å beneath it as cut", "half a plane of Te, with Si at 1.26 Å beneath it as cut"]}, "method": {"name": "r²SCAN+rVV10 on a slab, with HSE06 for the band edges that are marked so", "program": "dft", "known_error": "In our tests on ten faces, ionisation energies were on average 0.4 eV off in HSE06 and 0.8 in r²SCAN, and up to 1.1 and 1.7 too low (MgO), and seven faces' affinities 0.3 and 0.4 eV off on average, and up to 0.9 and 1.2; the surface energy is untested."}, "notes": ["The band edges are the crystal's own, and leave out the face's states in the gap, which either side may hold.", "The cut leaves half of one plane on each side, and a face that ends in a whole plane can have very different values.", "The cut breaks 2.6 Cu–Te (2.57 Å), 2.6 In–Te (2.81 Å) and 2.6 Si–Te (2.53 Å) bonds per nm², for the two new faces together.", "The slab's two sides differ, so its energy and stress are their means, and any pair of numbers is in the order of the terminations.", "The slab is bare and stoichiometric. A learned potential (PET-OMat) chose its cut and starting positions, from which r²SCAN+rVV10 relaxed it, with its middle held. A reconstruction may have been missed.", "The remaining notes are on the crystal's structure and ground state.", "r²SCAN+rVV10 puts Cu's and Ag's filled d levels too high, so such a compound's gap is typically 0.6 to 1.1 eV too narrow, and can close.", "With spin–orbit coupling a gap in r²SCAN+rVV10 is usually too narrow, so it needn't be nearer the real one than the gap without."], "caution": "Some of these results are doubtful; see the notes after them.", "structure": {"cell": {"a": 6.192, "c": 11.266}, "sites": [["Cu", "2a", 0, 0, 0], ["In", "2b", 0, 0, 0.5], ["Si", "2c", 0, 0.5, 0.25], ["Te", "8g", 0.2335, 0.2324, 0.1383]], "relaxed_in": "r²SCAN+rVV10", "starting_structure": "a calculated one, made by putting other elements into a structure from the Materials Project or the Crystallography Open Database and relaxing it with the learned potential PET-OMat", "slab": {"atoms": 56, "thickness_A": 22.5, "surface_cell": {"a": 6.19, "b": 12.38, "gamma": 90.0}}}, "values": {"mean_surface_energy_J_per_m2": 0.64, "ionisation_energy_eV": [4.73, 5.27], "electron_affinity_eV": [3.49, 4.02], "ionisation_energy_hse06_eV": [4.97, 5.56], "electron_affinity_hse06_eV": [3.22, 3.81], "empty_surface_states_below_conduction_bottom_eV": 0.57, "mean_tensile_surface_stress_averaged_over_directions_N_per_m": 0.7, "outer_atoms_move_out_from_slab_middle_A": [{"Te": -0.03}, {"Te": 0.32}]}, "ground_state": {"method": "r²SCAN+rVV10", "program": "dft", "energy_above_hull_meV_per_atom": 18, "magnetic_order": "none"}, "notes_on_the_results": {"notes": ["Relaxing forms new Cu–Si bonds of 2.48 Å.", "It moves In atoms by up to 1.9 Å, so the values are of a face that has rearranged, and may no longer end as it was cut.", "The values leave out spin–orbit coupling, which takes the crystal's gap from 1.24 to 1.04 eV, and can move both band edges.", "Another cut of this face gives 0.56 J/m², as the mean of its two sides.", "Another cut of this face gives 0.55 J/m², as the mean of its two sides."]}, "run_times": {"this_property": ["The learned potential PET-OMat, first guess at the structure, which DFT may not use (7 atoms): 9 s on 4 vCPUs (Intel Xeon).", "The learned potential PET-OMat, screening and relaxations of candidate slabs, 4 runs (at most 128 atoms): from 42 s (1 face) to 3.5 min (13 faces) on 16 vCPUs (AMD EPYC), summing to 6.3 min.", "r²SCAN+rVV10 single point, 26 runs: from 8 s (14 atoms, 40 k-points) to 3.5 min (56 atoms, 45 k-points, cell with vacuum) on 16 vCPUs, summing to 30 min.", "r²SCAN+rVV10 single point, 10 runs: from 5 s (7 atoms, 64 k-points) to 1.9 min (7 atoms, 864 k-points) on 4 vCPUs, summing to 6.6 min.", "r²SCAN+rVV10 relaxation in a fixed cell, 10 runs (cell with vacuum): from 26 s (21 atoms, 9 k-points, 5 steps) to 3.3 min (56 atoms, 8 k-points, 7 steps) on 16 vCPUs, summing to 15 min.", "r²SCAN+rVV10 single point with band energies, 5 runs (cell with vacuum): from 47 s (28 atoms, 16 k-points, bands at 20 k-points) to 2.9 min (56 atoms, 8 k-points, bands at 17 k-points) on 16 vCPUs (Intel Xeon), summing to 11 min.", "r²SCAN+rVV10 single point with band energies, 2 runs (7 atoms, bands at 1 k-point): 6 s (32 k-points) and 7 s (75 k-points) on 4 vCPUs (Intel Xeon).", "HSE06 single point with band energies (7 atoms, 75 k-points, bands at 6 k-points): 20 s on 16 vCPUs (Intel Xeon).", "HSE06 single point, 5 runs (cell with vacuum): from 27 s (21 atoms, 4 k-points) to 6.1 min (42 atoms, 6 k-points) on 16 vCPUs (Intel Xeon), summing to 13 min.", "Together these used 21 vCPU-hours.", "These runs were for 6 cuts of its faces together."]}}